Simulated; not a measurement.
{"formula": "Bi", "space_group": "R-3m", "property": "lattice thermal conductivity", "of": {"temperature_K": 600}, "method": {"name": "the phonons' Boltzmann equation with three-phonon, four-phonon and isotope scattering but none by electrons, and wave-like tunnelling between branches, on forces from r²SCAN+rVV10", "program": "The DFT code, phono3py 4.13 and FourPhonon 1.3, with our own scripts for the force constants", "known_error": "In our tests near 300 K, some in PBEsol, crystals that were too anharmonic for this method or had imaginary modes came out at 0.3 to 4 times the measured value."}, "notes": ["The supercells' electrons are smeared by 0.2 eV, which weakens any anomaly that comes from the Fermi surface.", "Wavevectors q are in the reciprocal axes of the conventional cell.", "The vibrations are calculated without spin–orbit coupling, which can shift them with such heavy atoms."], "caution": "Some of these results are doubtful; see the notes after them.", "structure": {"cell": {"a": 4.52, "c": 12.042}, "sites": [["Bi", "6c", 0, 0, 0.2336]], "relaxed_in": "r²SCAN+rVV10", "starting_structure": "a measured one from the Crystallography Open Database"}, "values": {"conductivity_W_per_m_K": null}, "ground_state": {"method": "r²SCAN+rVV10", "program": "dft", "energy_above_hull_meV_per_atom": 0, "magnetic_order": "none"}, "notes_on_the_results": {"notes": ["The conductivity isn't settled, since in displacements as large as thermal motion's at 600 K the cubic forces are 32.2% of the harmonic ones, and we trust force constants of the lattice at rest only up to 30%. Its phonons' widths are on average 3.5% of their frequencies. The fitted force constants give no imaginary phonon.", "The solution itself came to 1.23 W/(m K), as a mean over directions. That and the figures below may be far off, and count as no values. In our tests, crystals that were too anharmonic mostly came out at 0.4 to 0.9 times their measured conductivities, but CuI at 4 times. The force constants were fitted to the forces in 86 randomly displaced supercells.", "By direction, the solution came to 1.36 W/(m K) in the plane of a and b, and 0.97 along c. Across weak bonds the value is the least sure: in three layered crystals, other random supercells moved it by 11 to 24%, and the ratio of the best direction to the worst by up to 37%.", "In r²SCAN+rVV10 the crystal has no gap, or one of under 0.1 eV. Heat that electrons carry, which is most of a good metal's, is left out, and so is their scattering of phonons. In our test, InAs, InSb and black phosphorus, whose calculated gaps are under 0.1 eV, came within 13% of their measured conductivities. Cu, TiC and θ-TaN came within 15% of the lattice's part in published calculations that have that scattering, but W was 4 times as high. Al was about 2 to 3.5 times as high as published even without it. TiN, HfN, TaC and NbC, which were checked for their high values, were 4 to 9 times as high as published lattice parts.", "The heat capacity is 1.16 MJ/(m³ K). In displacements as large as classical thermal motion's, the cubic forces are 32% of the harmonic ones. The strongest bonds set that figure, which says little of a loosely held atom. Over all the modes, most of which carry little heat, the phonons' widths are on average 3.5% of their frequencies, and would be 1.7% without four-phonon scattering. Four-phonon collisions make 49% of the scattering of those that carry the heat.", "Half of the heat is carried by phonons below 34 cm⁻¹, and nine tenths below 52, in a spectrum that reaches 120 and whose widest gap runs from 62 to 82. Half is carried by free paths of over 8.5 nm, in modes that hold 8.4% of the heat capacity. Half is carried by phonons that are faster than 1.2 km/s, and half by those that live longer than 6.9 ps. These medians follow whichever modes still carry the heat, so more scattering can raise them.", "By frequency, in steps of 10 cm⁻¹ from zero, the shares of the heat are 4, 10, 22, 36, 16, 4, 0, 0, 0 and 3%, with 4% above 100. By branch, counted from the lowest at each wavevector, they are 31, 36, 26, 3, 2 and 2%.", "These are the 8 modes with the largest shares of the heat on this mesh of 11,907 wavevectors, each with its number of equivalent wavevectors, its frequency, speed and lifetime, and their joint share: branch 3 at q = (1/21, 0, 0), ×6, 11 cm⁻¹, 2.7 km/s, 34 ps, 1.2%; branch 3 at q = (0, 0, 1/9), ×2, 7 cm⁻¹, 2.1 km/s, 160 ps, 0.9%; branch 3 at q = (2/21, 0, 1/9), ×6, 21 cm⁻¹, 2.4 km/s, 38 ps, 0.7%; branch 3 at q = (1/21, 0, 1/9), ×6, 12 cm⁻¹, 2.3 km/s, 28 ps, 0.6%; branch 3 at q = (2/21, 1/21, 0), ×12, 28 cm⁻¹, 2.5 km/s, 16 ps, 0.6%; branch 3 at q = (2/21, 1/21, 1/9), ×12, 28 cm⁻¹, 2.4 km/s, 17 ps, 0.5%; branch 2 at q = (1/21, 0, 0), ×6, 6 cm⁻¹, 1.5 km/s, 49 ps, 0.5%; branch 2 at q = (0, 1/21, 1/9), ×6, 5 cm⁻¹, 1.1 km/s, 100 ps, 0.5%. The modes nearest Γ also stand for the longer waves that the mesh misses, so their shares, and those of the lowest frequencies, depend on the mesh. The four-phonon rates are sampled at random, so the lifetime and share of a mode that is scattered mostly that way can be far off.", "It would be 169% higher without four-phonon scattering, the same with one isotope of each element, and 2% lower by relaxation times, which treat every collision as resisting the flow. The rise without four-phonon scattering is more than those collisions' share suggests, partly since it rests on modes with little other scattering, which are sampled coarsely. Tunnelling between modes gives 3% of it, or 0.04 W/(m K), which is left out of the shares of the heat above. Tunnelling isn't calculated again for any figure in grains, with one isotope or without four-phonon scattering. Our own correction for the longest sound waves, which phono3py's mesh samples poorly, gives 2% of the conductivity. In grains of 100 nm, whose walls scatter every phonon, it is 1.10 W/(m K), or 89% as much.", "A separate calculation of its harmonic spectrum, by frozen waves, found no imaginary mode at its own wavevectors."]}, "run_times": {"this_property": ["Drawing of randomly displaced supercells: 1 s on 4 vCPUs (Intel Xeon).", "r²SCAN+rVV10 single point, 90 runs: from 6 s (16 atoms, 36 k-points) to 48 s (30 atoms, 48 k-points) on 16 vCPUs (AMD EPYC), summing to 25 min.", "phono3py and FourPhonon, phonon Boltzmann transport with three-phonon scattering and randomly sampled four-phonon processes, after a fit of force constants to given forces (2 atoms, 11,907 three-phonon q-points): 8.7 min on 16 vCPUs (AMD EPYC).", "Together these used 9.1 vCPU-hours."]}}